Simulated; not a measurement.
{"formula": "Pd2AgB", "space_group": "R3m", "property": "electric field gradients and quadrupole couplings", "method": {"name": "r²SCAN", "program": "our DFT code", "known_error": "In our tests on 74 crystals, 83 quadrupole couplings of various elements lay typically 10% from the measured ones, and within 25% four times in five, though small ones can be far off."}, "notes": ["The gradients are for atoms at rest. Vzz is the tensor's principal value of largest size. A coupling is the size of eQVzz/h, for the isotope's tabulated quadrupole moment Q (Stone, IAEA, INDC(NDS)-0833, 2021). A site's number counts its element's sites in the structure's order."], "caution": "Some of these results are doubtful; see the notes after them.", "values": {"sites": {"Pd1": {"Vzz_1e21_V_per_m2": -1.75, "asymmetry": 0.0, "isotope": "105Pd", "quadrupole_coupling_size_MHz": 28.0, "highest_NQR_line_MHz": 8.39}, "Pd2": {"Vzz_1e21_V_per_m2": -2.71, "asymmetry": 0.0, "isotope": "105Pd", "quadrupole_coupling_size_MHz": 43.3, "highest_NQR_line_MHz": 13.0}, "Ag": {"Vzz_1e21_V_per_m2": -4.56, "asymmetry": 0.0}, "B": {"Vzz_1e21_V_per_m2": 0.22, "asymmetry": 0.0, "Vzz_axis": "along c", "isotope": "11B", "quadrupole_coupling_size_MHz": 0.22, "highest_NQR_line_MHz": 0.11}}}, "structure": {"cell": {"a": 3.102, "c": 20.273}, "sites": [["Pd", "3a", 0, 0, 0], ["Pd", "3a", 0, 0, 0.2214], ["Ag", "3a", 0, 0, 0.4443], ["B", "3a", 0, 0, 0.6109]], "relaxed_in": "r²SCAN", "starting_structure": "a calculated one from the Alexandria database"}, "ground_state": {"method": "r²SCAN", "program": "our DFT code", "energy_above_hull_meV_per_atom": 64, "magnetic_order": "none"}, "notes_on_the_results": {"notes": ["By Löwdin's projections, B's p orbital along the axis of Vzz holds 0.83 electrons, and the two across it 0.81 each on average. These counts move charge from anions to cations, so they compare only between sites with like neighbours, and to about 0.03 electron. In our tests an imbalance of under 0.2 electron followed the gradient poorly.", "The gradient at Pd1 and Pd2 is what is left of large parts that cancel. In our repeats of gradients over 0.3 × 10²¹ V/m² that passed our other checks, our DFT code's and VASP's sizes differed by over a quarter at 3 of 36 sites of Pd and 12 of 55 of Pt.", "At Pd1, Pd2 and Ag, a coarser mesh of k-points may change the gradient by up to a quarter, or by 0.04 × 10²¹ V/m² where it is small."]}, "run_times": {"this_property": ["Our DFT code, r²SCAN single point with electric field gradients (4 atoms, 21,168 k-points): 27 s on 16 vCPUs (AMD EPYC).", "Our DFT code, r²SCAN single point with electric field gradients (4 atoms, 7,744 k-points): 33 s on 4 vCPUs (AMD EPYC).", "Our DFT code, r²SCAN single point (4 atoms, 4,624 k-points): 43 s on 4 vCPUs (AMD EPYC).", "Together these used 12 vCPU-minutes."]}}